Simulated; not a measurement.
{"material": "amorphous Si₆₀Ta₄₀ oxynitride with 31% N", "family": "silicate, aluminate and oxynitride glasses", "design": {"Al": 0, "Mg": 0, "Sr": 0, "La": 0, "Y": 0, "Sc": 0, "Ta": 40, "Ti": 0, "nitrogen": 31}, "nominal_atomic_percent": {"Si": 20.66, "Ta": 13.77, "O": 45.25, "N": 20.33}, "method": "A learned potential (a NEP fitted to r²SCAN) cooled 16 melts of about 399 atoms from 3853 K at 7 K/ps in LAMMPS. Anions were kept from pairing in the melts, and any percentage of N in the name is of the anions. The densities and neighbours are the potential's, at 300 K, over the 16 that stayed amorphous. The mean coordination counts the anions around a cation, which lie within 2.1 Å of Si and 2.6 Å of Ta, or 0.1 Å more for nitrogen. The neighbours are counted in the same way. The rest are means over small cells, which the potential quenched faster. r²SCAN in the DFT code relaxed the atoms without spin, in a cell whose volume the potential had set, and HSE06 was run on the result. A gap lies between a cell's highest filled and lowest empty levels at Γ, so tail and defect states count. The formation energy is from the elements' crystals and O₂ and N₂ molecules, with no correction. The quench is many orders of magnitude faster than any real melt's, and the glass has no hydrogen or pores, so a deposited film may be denser or lighter. This composition may crystallise, unmix or lose nitrogen when it is really melted.", "check_against_measurements": {"summary": "This method's density was compared with 56 measurements on bulk silicate, aluminate and oxynitride glasses, of which 23 were new after the potential's last refit. It was 4% low on average and 11% low at worst, in the only glass with Ta, and a change between two glasses was off by 3.7% (root mean square). Only one glass had Ti, and every one with nitrogen also had Mg, Sr, Sc, Y or La. The number density is the same quantity over the known mean mass, so it has the same errors. No deposited film was compared, and nor was any gap, formation energy or coordination number.", "properties": {"density": {"bar": "met", "least_change_taken_as_resolved": "8%"}, "number density": {"bar": "met", "least_change_taken_as_resolved": "8%"}}}, "density_g_per_cm3": {"mean": 4.746, "standard_error": 0.023}, "atoms_per_nm3": {"mean": 70.034, "standard_error": 0.345}, "mean_coordination": {"mean": 4.436, "standard_error": 0.013}, "formation_energy_ev_per_atom": {"mean": -2.228, "standard_error": 0.011}, "r2scan_gap_ev": {"mean": 2.084, "standard_error": 0.113}, "hse06_gap_ev": {"mean": 2.977, "standard_error": 0.117}, "each_glass_density_g_per_cm3": [4.787, 4.802, 4.883, 4.755, 4.741, 4.611, 4.624, 4.639, 4.625, 4.778, 4.696, 4.777, 4.79, 4.918, 4.817, 4.69], "neighbours": {"Si": {"O": {"number": 2.618, "distance_angstrom": 1.636}, "N": {"number": 1.385, "distance_angstrom": 1.727}}, "Ta": {"O": {"number": 2.974, "distance_angstrom": 1.984}, "N": {"number": 2.11, "distance_angstrom": 2.022}}}, "small_cells": {"asked": 6, "relaxed": 6, "with_hse06": 6, "whose_relaxation_ended_early": 0, "with_crystalline_order": 0}, "run_times": ["a learned potential's quench at 7 K/ps in LAMMPS, 4 melts to a run, 4 runs (398 to 401 atoms): 2,813 to 4,245 s each on 4 vCPUs (AMD EPYC, Intel Xeon).", "a learned potential's quench of 6 small cells in LAMMPS (81 atoms): 158 s on 4 vCPUs (Intel Xeon).", "r²SCAN relaxation, 6 runs (76 to 84 atoms): 27 to 79 s each on 16 vCPUs (AMD EPYC, Intel Xeon).", "r²SCAN single point, 6 runs (76 to 84 atoms): 7 to 15 s each on 16 vCPUs (AMD EPYC, Intel Xeon).", "HSE06 single point, 6 runs (76 to 84 atoms): 20 to 32 s each on 16 vCPUs (AMD EPYC, Intel Xeon)."]}